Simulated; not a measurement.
{"formula": "Rb2GdCl5", "space_group": "Pnma", "property": "relaxed structure and formation energy", "method": {"name": "r²SCAN+rVV10", "program": "dft"}, "notes": ["A learned potential took the relaxation's first steps, and DFT finished it. No distortion of lower symmetry was looked for, except any that an order of spins or orbitals brings, so the crystal may be unstable against one.", "The hull is built from a list of measured and predicted phases of these elements, in the same method. Most of those were relaxed by a learned potential and then loosely by DFT, which in a few left the potential's cell as it was.", "A label such as Cl1 counts that element's sites, in the structure's order.", "The formation energy is relative to bcc Rb, ferromagnetic hcp Gd and Cl₂ molecules.", "Our list of phases has no other structure of this formula, so none was compared.", "The relaxed crystal is itself among the listed phases, one from the Materials Project.", "The gap of a halide in r²SCAN+rVV10 is typically 25 to 35% too narrow, by our tests.", "r²SCAN+rVV10 can choose the wrong magnetic order, or give one to a crystal that really has none."], "caution": "Some of these results are doubtful; see the notes after them.", "values": {"formation_energy_eV_per_atom": -2.563, "energy_above_hull_meV_per_atom": 0, "cohesive_energy_eV_per_atom": 4.13, "band_gap_eV": 3.99, "gap_is_direct": false, "least_direct_gap_eV": 4.01, "density_g_per_cm3": 3.69, "volume_Å3_per_atom": 28.44, "magnetic_order": "ferromagnetic", "kind_of_order_is_decided_in_this_method": false, "net_moment_μB_per_formula_unit": 7.0, "dimensions_of_bonding": 3, "is_polar": false, "nearest_neighbours_Å": {"Gd–Cl": 2.68, "Rb–Cl": 3.21}, "neighbours": {"Rb": "9 Cl at 3.21 to 3.74 Å", "Gd": "7 Cl at 2.68 to 2.81 Å", "Cl1": "1 Gd at 2.72 Å and 4 Rb (2 at 3.21 and 2 at 3.25 Å)", "Cl2": "1 Gd at 2.68 Å and 4 Rb (2 at 3.29 and 2 at 3.37 Å)", "Cl3": "1 Gd at 2.69 Å and 4 Rb (2 at 3.22 and 2 at 3.25 Å)", "Cl4": "2 Gd at 2.80 and 2.81 Å (108° apart) and 3 Rb (1 at 3.49, 1 at 3.52 and 1 at 3.74 Å)"}, "lowest_mixture_of_other_formulas": [{"formula": "Rb3GdCl6", "space_group": "C2/c", "share_of_atoms": 0.75, "formation_energy_eV_per_atom": -2.502, "structure_is_by_analogy": true}, {"formula": "RbGd2Cl7", "space_group": "Pnma", "share_of_atoms": 0.25, "formation_energy_eV_per_atom": -2.646, "structure_is_from": "the Materials Project"}], "energy_above_that_mixture_meV_per_atom": -25}, "structure": {"cell": {"a": 12.864, "b": 8.77, "c": 8.068}, "sites": [["Rb", "8d", 0.1698, 0.0088, 0.0677], ["Gd", "4c", 0.0053, 0.25, 0.5722], ["Cl", "4c", 0.0104, 0.25, 0.9093], ["Cl", "4c", 0.1808, 0.25, 0.3923], ["Cl", "4c", 0.3014, 0.25, 0.8517], ["Cl", "8d", 0.0672, 0.5448, 0.6674]], "relaxed_in": "r²SCAN+rVV10", "before_relaxation": {"source": "a calculated one from the Materials Project", "space_group": "Pnma", "cell": {"a": 13.179, "b": 8.779, "c": 8.201}, "sites": [["Rb", "8d", 0.1716, 0.0046, 0.0542], ["Gd", "4c", 0.0038, 0.25, 0.5705], ["Cl", "4c", 0.0124, 0.25, 0.9031], ["Cl", "4c", 0.1722, 0.25, 0.3836], ["Cl", "4c", 0.305, 0.25, 0.8456], ["Cl", "8d", 0.0714, 0.5428, 0.6594]]}}, "notes_on_the_results": {"notes": ["The lowest orders that were compared lie within 1 meV per magnetic atom of each other, so in this method the crystal would order only below about 10 K, if at all, unless other pairs of spins couple more strongly.", "Through its 7 Cl, Gd shares edges with 2 Gd. That count leaves out Rb.", "The magnetic order is undecided, since the lowest states are too close to rank with confidence.", "The band gap runs from the top of the valence bands at the zone-boundary point k = (0, 0.5, 0.5) in the majority spin to the bottom of the conduction bands at the zone-boundary point k = (0, 0, 0.5) in the other. The least direct gap within one spin lies at a point near k = (0.05, 0.42, 0.37). Here k is in the reciprocal axes of the conventional cell."], "on_the_method": {"known_error": "On compounds with a large volume per atom in our tests, it missed measured formation enthalpies by 0.06 eV per atom and volumes by 1.7% on average. Its competing phases and elements may have used any of our builds. Put on one zero, their energies agreed within 0.13 meV per atom in nine of ten, but about one magnetic run in fifty ended in another state."}}, "run_times": {"relaxation_and_ground_state": ["The learned potential PET-OMat, first guess at the structure, which DFT may not use (32 atoms): 11 s on 4 vCPUs (Intel Xeon).", "r²SCAN+rVV10 single point, 16 runs (spin-polarised): from 16 s (32 atoms, 8 k-points, light settings) to 2.1 min (64 atoms, 32 k-points) on 16 vCPUs (Intel Xeon), summing to 9.8 min.", "r²SCAN+rVV10 relaxation (32 atoms, 18 k-points, spin-polarised, 5 steps): 38 s on 16 vCPUs (Intel Xeon).", "r²SCAN+rVV10 single point with band energies, 3 runs (32 atoms, 64 k-points, spin-polarised): from 79 s (bands at 22 k-points) to 3.1 min (bands at 31 k-points) on 16 vCPUs (Intel Xeon), summing to 6.2 min.", "Together these used 4.5 vCPU-hours."]}}